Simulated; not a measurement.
{"conductor": "TaC (rock salt)", "space_group": "Fm-3m (225)", "shape": "a free-standing (110) film", "atoms_in_the_bare_cut's_repeat": "Ta4C4", "nominal_thickness_nm_at_r²SCAN's_lattice": 0.63, "series": ["The (110) films of TaC (rock salt)", "Conductors' bare films of about 0.7 nm in thickness"], "about": "The ballistic conductance counts the channels that are open along the current, with the atoms at rest. It's the most that this perfect periodic structure could pass, with ideal contacts, and isn't a resistivity: a real line conducts far less once it's longer than a mean free path, and roughness can scatter its surface's states most.", "method": "Plane-wave PAW DFT in VASP, in r²SCAN, PBEsol, RPBE and PBEsol+SOC, at 450 eV, with the datasets C and Ta_pv, about 15 Å of vacuum and no dipole correction. The structure is r²SCAN's, and in PBEsol and RPBE it's scaled evenly to that method's own bulk volume, without being relaxed again. PBEsol+SOC adds spin–orbit coupling to PBEsol's converged potential, without further self-consistency. The self-consistent run, which gives the work function, has a Gaussian smearing of 0.06 eV, and k-points that span 60 Å or more. In its fixed potential we took the bands and their slopes at 504 k-points in r²SCAN, on a mesh that is 2 times as fine near the Fermi level. Our own script then continued each level linearly across its cell of that mesh, found the chemical potential at 300 K, and averaged the number of open channels over the electrons' energies. The bulk's values are calculated likewise, along the same direction. The nominal thickness is that of a layer that holds the conductor's atoms at the bulk's mean volume for an atom. The excess energy is at 0 K, over as much of the bulk crystal as its atoms make. 1 fΩ m² is 10⁻¹⁵ Ω m², and one quantum is 77.5 µS.", "structure_found_by": "It's a flat cut through the crystal. It keeps r²SCAN's bulk lattice along its plane, in the shortest repeat. PBEsol relaxed all its atoms, both as cut and from a shaken start with no symmetry. The shaken one ended no lower, to within 5 meV, so r²SCAN then relaxed the other. Longer repeats and other packings weren't searched, so it needn't be the lowest form, and a real film might reconstruct or break up. r²SCAN's relaxation has 0.1 eV of smearing, and k-points that span 40 Å or more. With those it also tried a start with parallel moments and one with mixed signs. No moment of 0.1 μB stayed that lowers the cell by 3 meV, so the final runs start with no spin.", "tests": "Our sums gave free electrons' exact conductance within 1% in one, two and three dimensions, but they can miscount at a node or a small gap, usually upwards, unless the mesh there is very fine. Several metals' bulk conductances are within about 1% of those that a second code, our DFT code, gave by another method, and CoSi's and CuAl2's within 3%. A finer mesh moved most tested bulks' by at most about 1%. In seven films, of Cu, Ru, Mo, NiAl, MoP, CoSi and NbAs, a cutoff of 600 eV, 5 Å more vacuum, denser k-points or a finer mesh for the bands moved r²SCAN's conductance by at most 1.1%, its excess energy by 0.4% and its work function by 0.03 eV (0.7%). ", "lab_check": "The conductance hasn't been checked against measurements. The work functions missed our check, on 24 clean faces of ten elements, in films of 1.5 nm or more, against Derry, Kern and Worth's recommended values (as arXiv:1902.07811 quotes them). On average r²SCAN's were 0.28 eV (5.9%) off, PBEsol's 0.20 eV (4.2%) and RPBE's 0.41 eV (8.7%), mostly too low, where our mark was 5%. Their changes between faces were 38 to 43% off, against a mark of 35%, though about 89% had the right sign.", "results": {"r²SCAN": {"ballistic_conductance_along": {"[1-10]": {"in_quanta_of_2e2_over_h_per_nm_of_width": 6.08, "per_area_of_the_cross_section_per_fOhm_m2": 0.746, "the_bulk's_per_fOhm_m2": 1.07, "over_the_bulk's": 0.695, "quanta_with_the_chemical_potential_shifted_by_eV": {"-0.2": 6.28, "-0.1": 6.27, "+0.1": 5.74, "+0.2": 5.56}, "conductivity_over_the_bulk's_if_all_states_had_one_lifetime": 0.462}, "[001]": {"in_quanta_of_2e2_over_h_per_nm_of_width": 5.27, "per_area_of_the_cross_section_per_fOhm_m2": 0.647, "the_bulk's_per_fOhm_m2": 0.941, "over_the_bulk's": 0.687, "quanta_with_the_chemical_potential_shifted_by_eV": {"-0.2": 5.34, "-0.1": 5.31, "+0.1": 5.06, "+0.2": 4.98}, "conductivity_over_the_bulk's_if_all_states_had_one_lifetime": 0.345}}, "density_of_states_at_the_chemical_potential_per_eV_and_atom_of_the_conductor": 0.327, "the_bulk's_density_of_states": 0.3, "work_function_eV": 4.15, "excess_energy_eV_per_atom": 0.753, "excess_energy_per_nominal_surface_J_m2": 3.42}, "PBEsol": {"lengths_scaled_by": 0.9945, "ballistic_conductance_along": {"[1-10]": {"in_quanta_of_2e2_over_h_per_nm_of_width": 6.21, "per_area_of_the_cross_section_per_fOhm_m2": 0.766, "the_bulk's_per_fOhm_m2": 1.08, "over_the_bulk's": 0.708, "quanta_with_the_chemical_potential_shifted_by_eV": {"-0.2": 6.27, "-0.1": 6.3, "+0.1": 5.99, "+0.2": 5.7}, "conductivity_over_the_bulk's_if_all_states_had_one_lifetime": 0.467}, "[001]": {"in_quanta_of_2e2_over_h_per_nm_of_width": 5.45, "per_area_of_the_cross_section_per_fOhm_m2": 0.673, "the_bulk's_per_fOhm_m2": 0.951, "over_the_bulk's": 0.707, "quanta_with_the_chemical_potential_shifted_by_eV": {"-0.2": 5.49, "-0.1": 5.46, "+0.1": 5.35, "+0.2": 5.17}, "conductivity_over_the_bulk's_if_all_states_had_one_lifetime": 0.352}}, "density_of_states_at_the_chemical_potential_per_eV_and_atom_of_the_conductor": 0.337, "the_bulk's_density_of_states": 0.309, "work_function_eV": 4.26, "excess_energy_eV_per_atom": 0.788, "excess_energy_per_nominal_surface_J_m2": 3.62}, "RPBE": {"lengths_scaled_by": 1.0068, "ballistic_conductance_along": {"[1-10]": {"in_quanta_of_2e2_over_h_per_nm_of_width": 6.11, "per_area_of_the_cross_section_per_fOhm_m2": 0.744, "the_bulk's_per_fOhm_m2": 1.06, "over_the_bulk's": 0.703, "quanta_with_the_chemical_potential_shifted_by_eV": {"-0.2": 6.22, "-0.1": 6.24, "+0.1": 5.79, "+0.2": 5.64}, "conductivity_over_the_bulk's_if_all_states_had_one_lifetime": 0.461}, "[001]": {"in_quanta_of_2e2_over_h_per_nm_of_width": 5.32, "per_area_of_the_cross_section_per_fOhm_m2": 0.648, "the_bulk's_per_fOhm_m2": 0.929, "over_the_bulk's": 0.697, "quanta_with_the_chemical_potential_shifted_by_eV": {"-0.2": 5.42, "-0.1": 5.33, "+0.1": 5.16, "+0.2": 5.12}, "conductivity_over_the_bulk's_if_all_states_had_one_lifetime": 0.346}}, "density_of_states_at_the_chemical_potential_per_eV_and_atom_of_the_conductor": 0.354, "the_bulk's_density_of_states": 0.321, "work_function_eV": 4.03, "excess_energy_eV_per_atom": 0.67, "excess_energy_per_nominal_surface_J_m2": 3.0}, "PBEsol+SOC": {"lengths_scaled_by": 0.9945, "ballistic_conductance_along": {"[1-10]": {"in_quanta_of_2e2_over_h_per_nm_of_width": 6.02, "per_area_of_the_cross_section_per_fOhm_m2": 0.742, "the_bulk's_per_fOhm_m2": 1.08, "over_the_bulk's": 0.687, "quanta_with_the_chemical_potential_shifted_by_eV": {"-0.2": 5.99, "-0.1": 6.11, "+0.1": 5.51, "+0.2": 4.02}, "conductivity_over_the_bulk's_if_all_states_had_one_lifetime": 0.407}, "[001]": {"in_quanta_of_2e2_over_h_per_nm_of_width": 5.45, "per_area_of_the_cross_section_per_fOhm_m2": 0.672, "the_bulk's_per_fOhm_m2": 0.948, "over_the_bulk's": 0.709, "quanta_with_the_chemical_potential_shifted_by_eV": {"-0.2": 4.8, "-0.1": 5.13, "+0.1": 5.6, "+0.2": 5.32}, "conductivity_over_the_bulk's_if_all_states_had_one_lifetime": 0.338}}, "density_of_states_at_the_chemical_potential_per_eV_and_atom_of_the_conductor": 0.366, "the_bulk's_density_of_states": 0.312}}, "agreement_on_the_conductance_per_area": {"[1-10]": {"range_across_methods_as_percent_of_their_mean": 3, "it_is": "below the bulk's in every method"}, "[001]": {"range_across_methods_as_percent_of_their_mean": 4, "it_is": "below the bulk's in every method"}}, "inside_the_film": {"about": "In r²SCAN. The shares of the conductance along [1-10] weigh each state by its projections on the atoms' spheres, which favour d orbitals.", "layers": 4, "spacings_of_the_top_layers_in_the_bulk_and_here_A": [[1.579, 1.417], [1.579, 1.709], [1.579, 1.417]], "percent_of_the_conductance_by_layer_from_the_top": [["TaC", 32.3], ["TaC", 17.7], ["TaC", 17.7], ["TaC", 32.3]]}, "structure_in_r²SCAN": {"repeat_A": [[3.1587, 0.0, 0.0], [0.0, 4.4671, 0.0]], "currents'_directions": {"[1-10]": [1.0, 0.0, 0.0], "[001]": [0.0, 1.0, 0.0]}, "atoms_A": [["C", 1.579, 0.0, 7.491], ["Ta", 1.579, 2.234, 7.666], ["C", 0.0, 2.234, 9.024], ["Ta", 0.0, 0.0, 8.967], ["C", 1.579, 0.0, 10.676], ["Ta", 1.579, 2.234, 10.733], ["C", 0.0, 2.234, 12.209], ["Ta", 0.0, 0.0, 12.034]]}, "run_times": ["r²SCAN relaxation of a bulk crystal, in VASP, 2 runs (2 atoms): 13 to 32 s each on 16 vCPUs (AMD EPYC, Intel Xeon).", "r²SCAN bands of a bulk crystal, in VASP (2 atoms): 261 s on 16 vCPUs (Intel Xeon).", "PBEsol relaxation of a bulk crystal, in VASP, 2 runs (2 atoms): 7 to 17 s each on 16 vCPUs (AMD EPYC, Intel Xeon).", "PBEsol bands of a bulk crystal, in VASP (2 atoms): 81 s on 16 vCPUs (Intel Xeon).", "RPBE relaxation of a bulk crystal, in VASP, 2 runs (2 atoms): 14 to 15 s each on 16 vCPUs (AMD EPYC, Intel Xeon).", "RPBE bands of a bulk crystal, in VASP (2 atoms): 110 s on 16 vCPUs (Intel Xeon).", "PBEsol bands with spin–orbit coupling of a bulk crystal, in VASP (2 atoms): 362 s on 16 vCPUs (Intel Xeon).", "PBEsol relaxation of a film, in VASP, 2 runs (8 atoms): 124 to 172 s each on 16 vCPUs (AMD EPYC).", "r²SCAN relaxation of a film, in VASP (8 atoms): 325 s on 16 vCPUs (Intel Xeon).", "r²SCAN single point of a film, in VASP, 2 runs (8 atoms): 286 to 523 s each on 16 vCPUs (AMD EPYC, Intel Xeon).", "r²SCAN bands of a film, in VASP (8 atoms): 1,715 s on 16 vCPUs (AMD EPYC).", "r²SCAN single point of a bulk crystal, in VASP (2 atoms): 133 s on 16 vCPUs (AMD EPYC).", "PBEsol bands of a film, in VASP (8 atoms): 804 s on 16 vCPUs (AMD EPYC).", "PBEsol single point of a bulk crystal, in VASP (2 atoms): 82 s on 16 vCPUs (AMD EPYC).", "RPBE bands of a film, in VASP (8 atoms): 636 s on 16 vCPUs (AMD EPYC).", "RPBE single point of a bulk crystal, in VASP (2 atoms): 31 s on 16 vCPUs (AMD EPYC).", "PBEsol bands with spin–orbit coupling of a film, in VASP (8 atoms): 6,050 s on 16 vCPUs (Intel Xeon)."]}